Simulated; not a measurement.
{"formula": "LuPSe4", "space_group": "P-1", "property": "orbital make-up of the electronic states", "method": {"name": "r²SCAN+rVV10, with Löwdin's projections of the states", "program": "our DFT code", "known_error": "In our tests on 61 crystals, our DFT code and VASP agreed within 0.05 eV on a centre and 1 point on a share nine times in ten, but another choice of orbitals often changes a share by 10 to 60% of itself, and typically moves a centre by 0.1 eV, or by 0.3 for an early metal's d and 0.7 for a metal's p."}, "notes": ["Our DFT code projects the states on free atoms' orbitals, made orthogonal by Löwdin's method, and our own script averages over energy, so counts and shares are approximate.", "A shell's centre is the mean energy of the middle 80% of its filled states, over all its element's atoms, and its marks are the means around their 10% and 90% points. Its count includes its share of the bonds, so a formally empty shell has one too.", "Energies are from the valence-band top, and states are counted down to −12 eV, or −17 for Lu 5d, P 3p and Se 4p. A shell may have gaps between its marks, so its centre is a mean and needn't be a level. Weight in a distant band can pull a mark far out, and the centre too.", "The shares of the highest filled and the lowest empty state are means over any states that are degenerate with them. Those within 0.3 eV can differ, since a flatter band nearby can outweigh that state.", "The rest of the states lies in shells that aren't named, such as most elements' outer s, or in no orbital, as between the atoms. Most metals' empty p shells aren't projected on, so their neighbours' counts and shares take in part of that weight.", "The d shell of Lu is wide enough to take in part of the neighbours' states, so its weight in the filled states can be too high.", "r²SCAN puts Lu's filled 4f levels too high, so their centre is too shallow.", "These states are calculated without spin–orbit coupling, which would split Lu 4f and Se 4p.", "The remaining notes are on the crystal's structure and ground state.", "The gap in r²SCAN+rVV10 is typically 20 to 30% too narrow, by our tests."], "values": {"filled_shells": {"Lu 5d": {"electrons_per_atom": 1.8, "centre_eV": null, "lower_mark_eV": null, "upper_mark_eV": -0.8}, "Lu 4f": {"electrons_per_atom": 14.0, "centre_eV": -4.51, "lower_mark_eV": -4.6, "upper_mark_eV": -4.5}, "P 3p": {"electrons_per_atom": 2.9, "centre_eV": null, "lower_mark_eV": null, "upper_mark_eV": -3.7}, "Se 4p": {"electrons_per_atom": 4.4, "centre_eV": -2.33, "lower_mark_eV": -5.5, "upper_mark_eV": -0.6}}, "shares_within_0.3_eV_of_the_valence_band_top_percent": {"Se 4p": 92, "Lu 5d": 5, "P 3p": 1, "the rest": 3}, "shares_within_0.3_eV_of_the_conduction_band_bottom_percent": {"Se 4p": 38, "Lu 5d": 29, "P 3p": 2, "the rest": 31}, "shares_of_the_highest_filled_state_percent": {"Se 4p": 92, "Lu 5d": 5, "the rest": 3}, "shares_of_the_lowest_empty_state_percent": {"Se 4p": 36, "Lu 5d": 30, "P 3p": 1, "the rest": 33}}, "structure": {"cell": {"a": 6.616, "b": 6.841, "c": 7.054, "alpha": 85.11, "beta": 88.11, "gamma": 82.18}, "sites": [["Lu", "2i", 0.2062, 0.2003, 0.0643], ["P", "2i", 0.3079, 0.7656, 0.8016], ["Se", "2i", 0.0806, 0.0333, 0.7375], ["Se", "2i", 0.1127, 0.5314, 0.7671], ["Se", "2i", 0.395, 0.7741, 0.1028], ["Se", "2i", 0.422, 0.2584, 0.3814]], "relaxed_in": "r²SCAN+rVV10", "starting_structure": "a calculated one from the Alexandria database"}, "ground_state": {"method": "r²SCAN+rVV10", "program": "our DFT code", "energy_above_hull_meV_per_atom": 0, "magnetic_order": "none"}, "notes_on_the_results": {"notes": ["Part of Lu 5d lies far down, among the s bands, which pull its lower mark down to −13.0 eV, and can pull its centre too, which comes out at −3.65 eV, so neither is given as a value.", "Part of P 3p lies far down, among the s bands, which pull its lower mark down to −13.0 eV, and can pull its centre too, which comes out at −6.64 eV, so neither is given as a value."]}, "run_times": {"this_property": ["Our DFT code, r²SCAN+rVV10 single point with density of states (12 atoms, 4×4×4 k-mesh, 576-point k-mesh for the density of states): 95 s on 16 vCPUs (Intel Xeon)."]}}